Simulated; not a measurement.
{"formula": "K2PbI2F2", "space_group": "I4/mmm", "property": "spin–orbit splittings at the band edges", "method": {"name": "r²SCAN with spin–orbit coupling", "program": "dft", "known_error": "In our tests on 11 semiconductors with no atom heavier than tellurium, r²SCAN's split-off energies were typically 5% under the measured ones (in Carrier and Wei, arXiv:cond-mat/0403409), while its gaps are usually too narrow, and its spin splittings have had only one test against measurement (Sakano et al., arXiv:1205.3005)."}, "notes": ["The bands, and so the gap, were made self-consistent with spin–orbit coupling, with no atom moved.", "The crystal has an inversion, which with time reversal keeps every level twofold, so no band's spins are split.", "The ground state's gap with the coupling is from another run, whose band edges were sought in another way.", "Coordinates of k are in the reciprocal axes of the conventional cell.", "The remaining notes are on the crystal's structure and ground state.", "Without spin–orbit coupling, the gap in r²SCAN+rVV10 of a halide of Tl or Pb is typically about 10% too narrow.", "With spin–orbit coupling a gap in r²SCAN+rVV10 is usually too narrow, so it needn't be nearer the real one than the gap without."], "values": {"r²SCAN_gap_without_the_coupling_eV": 3.4, "r²SCAN_gap_with_the_coupling_eV": 2.54, "valence_top_at": "zone-boundary point k = (0.5, 0.5, 0)", "conduction_bottom_at": "zone-boundary point k = (0.5, 0.5, 0)", "valence_spin_splitting_meV": 0, "valence_spin_splitting_coefficient_α_eV_Å": 0, "conduction_spin_splitting_meV": 0, "conduction_spin_splitting_coefficient_α_eV_Å": 0}, "structure": {"cell": {"a": 4.821, "c": 18.037}, "sites": [["K", "4e", 0, 0, 0.3826], ["Pb", "2a", 0, 0, 0], ["I", "4e", 0, 0, 0.1768], ["F", "4c", 0, 0.5, 0]], "relaxed_in": "r²SCAN+rVV10", "starting_structure": "a calculated one from the Alexandria database"}, "ground_state": {"method": "r²SCAN+rVV10", "program": "dft", "energy_above_hull_meV_per_atom": 99, "magnetic_order": "none"}, "notes_on_the_results": {"notes": ["Without the coupling, the conduction edge at the zone-boundary point k = (0.5, 0.5, 0) has three levels within 724 meV. With it, the second pair of levels there lies 1.32 eV higher than the first, and the third 1.72 eV higher. The closest fit to one threefold level has a split-off energy of 1.43 eV. That doesn't count as a value, since levels so far apart may be unrelated, and fit by chance.", "Without the coupling, the valence edge isn't a threefold level that lies clear of the other bands, so it gets no split-off energy."]}, "run_times": {"this_property": ["r²SCAN single point, 2 runs (7 atoms): 7 s (75 k-points) and 10 s (243 k-points) on 4 vCPUs (Intel Xeon).", "r²SCAN single point with band energies, 2 runs (7 atoms, 75 k-points): 11 s (bands at 25 k-points) and 14 s (bands at 51 k-points) on 4 vCPUs (Intel Xeon).", "r²SCAN+SOC single point with band energies (7 atoms, 75 k-points, with a search for the band edges over many further k-points): 9 s on 16 vCPUs (Intel Xeon).", "Together these used 5.2 vCPU-minutes."]}}